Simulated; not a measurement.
{"formula": "GdMnSi", "space_group": "P4/nmm", "property": "Mössbauer parameters", "of": {"nucleus": "155Gd"}, "method": {"name": "r²SCAN", "program": "dft", "known_error": "In our tests its isomer shifts missed 17 measured ones by 0.02 mm/s on average, of a range of 0.7."}, "notes": ["The parameters are for atoms at rest. Velocities are for the γ ray of 86.5 keV. The coupling is eQVzz, for the ground level's tabulated quadrupole moment Q of +1270 mb (Stone, IAEA, INDC(NDS)-0833, 2021).", "The isomer shift is against a source in SmPd₃, from the density at the nucleus by a straight line that is fitted to the measured shifts of 17 sites. Thirteen of those sites are in closely related silicides, and none is in an oxide. In our tests on three metals, Vzz was 0.4 to 1.6 times the measured one.", "Spin–orbit coupling is left out, which can move the gradients at and beside Gd. In our tests it moved some heavy elements' by next to nothing, and Bi's in Bi₂Se₃ by over half.", "The gradients are those of the magnetic state, whose order, uneven filling of the orbitals or slight distortion can give a site a gradient or an asymmetry that the structure's symmetry forbids.", "The remaining notes are on the crystal's structure and ground state.", "r²SCAN can give a metal moments that are too large, or that the real one lacks, and can choose the wrong order.", "r²SCAN's large moments on Mn made several metals' volumes over 5% too large in our tests."], "caution": "The crystal's structure or ground state is in some doubt; see the notes after the results.", "structure": {"origin_choice": 2, "cell": {"a": 4.033, "c": 7.279}, "sites": [["Gd", "2c", 0.25, 0.25, 0.3427], ["Mn", "2a", 0.75, 0.25, 0], ["Si", "2c", 0.25, 0.25, 0.7867]], "relaxed_in": "r²SCAN", "starting_structure": "a calculated one from the Materials Project"}, "values": {"sites": {"Gd": {"isomer_shift_mm_per_s": 0.43, "quadrupole_coupling_mm_per_s": -1.27, "Vzz_1e21_V_per_m2": -2.88, "asymmetry": 0.41, "Vzz_axis": "at right angles to c"}}}, "ground_state": {"method": "r²SCAN", "program": "dft", "energy_above_hull_meV_per_atom": 0, "magnetic_order": "ferrimagnetic", "kind_of_order_is_decided_in_this_method": false}, "notes_on_the_results": {"notes": ["No hyperfine field is given, since in our tests at Eu and Gd its contact part was 3 to 8 times the whole measured field.", "The remaining notes are on the crystal's structure and ground state.", "Learned potentials relaxed some other structures of this formula and put them higher, and DFT didn't calculate them, so one may still be lower.", "The magnetic order is undecided, since the lowest states are too close to rank with confidence."]}, "run_times": {"this_property": ["r²SCAN single point with electric field gradients, 2 runs (6 atoms, spin-polarised): 39 s (1,452 k-points) and 71 s (3,200 k-points) on 16 vCPUs (AMD EPYC)."]}}